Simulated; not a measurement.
{"formula": "Ba3NbF10", "space_group": "Cmcm", "property": "band gap and magnetic moments under pressure", "method": {"name": "r²SCAN, from cells of slightly less and more volume with the shape and atoms relaxed, at 0 K", "program": "dft", "known_error": "In our tests of r²SCAN on nine mostly stiff crystals without moments, the gap's dE/d ln V was on average 1.0 eV from the measured one and its dE/dP 7 meV per GPa, though a soft crystal's error per GPa can be many times that, and those tests say nothing of a magnet's slopes."}, "notes": ["The remaining notes are on the crystal's structure and ground state.", "r²SCAN can choose the wrong magnetic order, or give one to a crystal that really has none."], "caution": "The crystal's structure or ground state is in some doubt; see the notes after the results.", "structure": {"cell": {"a": 10.992, "b": 13.168, "c": 6.066}, "sites": [["Ba", "4c", 0, 0.1127, 0.25], ["Ba", "8g", 0.2135, 0.3877, 0.25], ["Nb", "4c", 0, 0.6804, 0.25], ["F", "8e", 0.1387, 0, 0], ["F", "8f", 0, 0.3953, 0.0387], ["F", "8g", 0.1618, 0.5979, 0.25], ["F", "16h", 0.1172, 0.234, 0.5397]], "relaxed_in": "r²SCAN", "starting_structure": "a guess, made by putting other elements into another crystal's structure, and relaxing or resizing it with learned potentials"}, "values": {"gap_slope_with_pressure_meV_per_GPa": 17.1, "gap_slope_with_log_volume_eV": -1.15, "least_direct_gap_slope_with_log_volume_eV": -1.14, "log_moment_slope_with_log_volume": 0.04, "hydrostatic_bulk_modulus_GPa": 67.4}, "ground_state": {"method": "r²SCAN", "program": "dft", "energy_above_hull_meV_per_atom": 0, "band_gap_eV": 1.98, "magnetic_order": "ferromagnetic", "kind_of_order_is_decided_in_this_method": false}, "notes_on_the_results": {"notes": ["With 2% less and more volume (steps of 0.02 in ln V), and the shape and atoms relaxed, in the same magnetic order, the pressure changes by +1.42 and −1.27 GPa, which is a bulk modulus of 67.4 GPa. Each 1% of volume changes a by 0.33%, b by 0.40% and c by 0.27%.", "The r²SCAN gap changes by +24 meV when squeezed and by −22 meV when stretched, so dE/d ln V is −1.15 eV and dE/dP is 17.1 meV per GPa.", "The least direct gap changes by +24 meV when squeezed and by −22 meV when stretched, so its dE/d ln V is −1.14 eV and its dE/dP is 16.8 meV per GPa.", "The integral of the spin density's size, which is 0.08 μB per atom, changes by −0.08% when squeezed and by +0.08% when stretched, so d ln m/d ln V is 0.04. The net moment doesn't change.", "The remaining notes are on the crystal's structure and ground state.", "The magnetic order is undecided, since the lowest states are too close to rank with confidence.", "The gap depends on the order: in r²SCAN and on the same k-points, another state, with opposed spins and no net moment, has a gap that is 0.06 eV wider.", "Without a U, the gap in r²SCAN of a compound with moments on an open d shell can be several times too narrow."]}, "run_times": {"this_property": ["r²SCAN relaxation in a fixed cell, 6 runs (28 atoms, 90 k-points, spin-polarised): from 21 s (1 step) to 51 s (5 steps) on 16 vCPUs (AMD EPYC), summing to 3.8 min.", "r²SCAN single point with band energies, 3 runs (28 atoms, 90 k-points, bands at 28 k-points, spin-polarised): 29 to 33 s each on 16 vCPUs (AMD EPYC), summing to 93 s.", "Together these used 85 vCPU-minutes."]}}